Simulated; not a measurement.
{"fragment": "CH3CCHCCH2", "formula": "C5H6", "face": "θ-CuAl₂(001)", "about": "Part of a network of reactions for the thermal atomic layer deposition of CuAl2 on itself. The slab was cut from the crystal at rev-vdW-DF2's lattice (a = 6.044, c = 4.870 Å), and is 7.1 Å thick, with its lowest 55% of atoms held and Al outermost. In rev-vdW-DF2 it had the lowest surface energy of 29 endings of 9 low-index faces that aren't polar, each in its smallest cell, at chemical potentials midway between those of the film's equilibria with its two neighbouring solids. In rev-vdW-DF2's tests of this slab with Cl, CO and an adatom, a finer k-mesh than the energies' moved an energy of adsorption by up to 0.07 eV (5.8%), a wider cell (where the site was the same) by 0.02 eV (1.8%), and more held layers by 0.10 eV (8.0%), where the percentages are of those energies' mean size. The film is taken to be this form of the crystal, though it may grow in another, or be amorphous.", "method": "Plane-wave PAW DFT. rev-vdW-DF2 made the structures and vibrations, from starts that learned potentials proposed, and r²SCAN+rVV10, optB88-vdW and RPBE are single points on those structures. optB88-vdW is close kin to rev-vdW-DF2, so their agreement shows little, and RPBE has no dispersion, so it binds large fragments too weakly. A star marks what is adsorbed. Each fragment is alone in its cell on a clean face, where a film that grows is crowded and rough. Energies are electronic, with no zero-point energy unless they say so. The slab is Al64Cu24, with its lowest 48 atoms held, in a cell of 1.46 nm² by 25 Å, with a dipole correction. Its k-mesh is 3×3 for structures and 3×3 for energies, which are extrapolated from a Gaussian smearing of 0.2 eV. Each energy had a search for lower electronic states. rev-vdW-DF2's also tested for a magnet, and the other methods have spin only where it found one. Free molecules and solids were relaxed in rev-vdW-DF2 too, in cells and meshes of their own, and each method has one cutoff for them and the slab. Atoms count as bonded within 1.22 times the sum of their covalent radii plus 0.1 Å, and hollows of different stacking aren't told apart. Wavenumbers are with the slab held still, so by the reduced mass the stretch of a bond to one of its atoms is too low, by up to about half where that atom is much the lighter.", "search": "The learned potential PET-MAD relaxed 112 starts, which were made by docking it at random sites. It then tried 96 changes to the lowest. Another learned potential relaxed 144 more starts. DFT relaxed 2 of the proposed structures.", "known_errors": ["Against 9 binding energies of H, O and small molecules on Ru, Rh and Ir, derived from measurements, the mean absolute error was 0.33 eV (29% of the mean size) in rev-vdW-DF2, 0.49 (43%) in r²SCAN+rVV10, 0.33 (29%) in optB88-vdW and 0.29 (25%) in RPBE. In rev-vdW-DF2, all of them were too strong. RPBE's error is mostly that of NH₃ and two alkanes, which it binds too weakly or not at all. In rev-vdW-DF2, 7 differences between them of over 0.2 eV (0.61 on average) were 25% off, and 100% had the right sign. So rev-vdW-DF2 missed our pass mark (0.2 eV and 25%, with differences under 50% off and 85% right in sign). Trends between faces are barely tested. No measured case had a halogen, a precursor or a large ligand, or was on Mo or a compound.", "A random 75 early fragments were searched again, about three times as hard and from another seed. In rev-vdW-DF2 that found a state over 0.1 eV lower (3% of a mean formation energy) in 6 of them, by at most 0.8 eV. The larger ones among them had had about 50 to 65 starts on PET-MAD, where later ones have 112."], "first_starts_that_became_something_else_on_PET-MAD": {"cyclo[C(CH2)C(CH3)CH]*": 1}, "formation_energy_eV": {"reaction": "5 CH4(g) → CH3CCHCCH2* + 7 H2(g)", "rev-vdW-DF2": 4.47, "r²SCAN+rVV10": 5.13, "optB88-vdW": 4.27, "RPBE": 5.76, "range": "1.49 eV, 30% of their mean size (0.86 eV without RPBE)", "signs": "agree"}, "in_rev-vdW-DF2": {"bonded": "C to 1 Al (×2); C to 2 Al", "bonds_to_the_slab_Å": {"C1–Al(s)": [2.01], "C4–Al(s)": [2.03, 2.03], "C7–Al(s)": [1.98]}, "own_bonds_Å": {"C1–C4": 1.53, "C4–C5": 1.47, "C5–C7": 1.36, "C7–C8": 1.51}, "bader_charge_e": -2.64, "bader_charges_e": {"C1": -0.63, "C4": -1.21, "C5": -0.07, "C7": -0.69, "C8": 0.03}, "work_function_eV": {"clean": 4.06, "with_it": 4.2}, "largest_move_of_a_slab_atom_Å": 0.37, "poses_and_their_eV_above_it_on_the_structures_mesh": [["C to 1 Al (×2); C to 2 Al", 0.0], ["C to 1 Al (×3); C to 2 Al", 0.41]], "structure_Å": "C1 0.00 0.00 1.97; H2 -0.79 0.47 2.59; H3 0.47 -0.79 2.59; C4 1.03 1.03 1.48; C5 1.79 1.80 2.47; H6 1.54 1.56 3.53; C7 2.73 2.75 2.22; C8 3.42 3.45 3.36; H9 3.27 4.55 3.32; H10 4.52 3.30 3.34; H11 3.06 3.10 4.34; Al(s) -0.83 -0.83 0.34; Al(s) 2.22 0.17 0.07; Al(s) 0.17 2.22 0.07; Al(s) 3.21 3.21 0.36"}, "run_times": ["a search for a fragment's poses with the learned potential PET-MAD (99 atoms): 612 s on 16 vCPUs (AMD EPYC).", "relaxations with a learned potential, and not DFT (99 atoms): 26 s on one shared H100.", "rev-vdW-DF2 relaxation of a slab, 3 runs (88 to 99 atoms): 45 to 128 s each on 16 vCPUs (AMD EPYC).", "rev-vdW-DF2 single point on a slab, with a search for lower electronic states, 3 runs (88 to 99 atoms): 29 to 243 s each on 16 vCPUs (AMD EPYC).", "r²SCAN+rVV10 single point on a slab, with a search for lower electronic states, 2 runs (88 to 99 atoms): 112 to 139 s each on 16 vCPUs (AMD EPYC).", "optB88-vdW single point on a slab, with a search for lower electronic states, 2 runs (88 to 99 atoms): 32 to 48 s each on 16 vCPUs (AMD EPYC).", "RPBE single point on a slab, with a search for lower electronic states, 2 runs (88 to 99 atoms): 34 s each on 16 vCPUs (AMD EPYC).", "rev-vdW-DF2 force constants of an adsorbate by finite differences in the DFT code, 2 runs (99 atoms): 878 to 1,056 s each on 16 vCPUs (AMD EPYC)."]}